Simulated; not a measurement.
{"formula": "Na2PtH8", "space_group": "C2/m", "property": "relaxed structure and formation energy", "method": {"name": "r²SCAN", "program": "dft", "known_error": "On compounds other than oxides and halides in our tests, it missed measured formation enthalpies by 0.06 eV per atom and volumes by 1.6% on average. Its competing phases and elements may have used any of our builds. Put on one zero, their energies agreed within 0.13 meV per atom in nine of ten, but about one magnetic run in fifty ended in another state."}, "notes": ["The values with spin–orbit coupling rest on a further run, with no atom moved. All the others leave it out.", "The hull is built from a list of measured and predicted phases of these elements, in the same method. Most of those were relaxed by a learned potential and then loosely by DFT, which in a few left the potential's cell as it was.", "In our tests the cohesive energies of 22 transition metals missed by 0.4 eV per atom on average, and a compound carries its elements' errors in proportion.", "The formation energy leaves out zero-point energy, which matters with so much hydrogen.", "A label such as H1 counts that element's sites, in the structure's order.", "The formation energy is relative to bcc Na, fcc Pt and H₂ molecules.", "Our list of phases has no other structure of this formula, so none was compared.", "The gap in r²SCAN is typically 20 to 30% too narrow, by our tests.", "With spin–orbit coupling a gap in r²SCAN is usually too narrow, so it needn't be nearer the real one than the gap without."], "structure": {"cell": {"a": 9.316, "b": 5.182, "c": 5.551, "beta": 125.01}, "sites": [["Na", "4i", 0.2465, 0, 0.7443], ["Pt", "2a", 0, 0, 0], ["H", "4i", 0.2068, 0, 0.2736], ["H", "4i", 0.4898, 0, 0.4246], ["H", "8j", 0.0383, 0.2222, 0.8357]], "relaxed_in": "r²SCAN", "before_relaxation": {"source": "a calculated one from the Alexandria database", "space_group": "C2/m", "cell": {"a": 9.202, "b": 5.165, "c": 5.396, "beta": 124.82}, "sites": [["Na", "4i", 0.2454, 0, 0.7417], ["Pt", "2a", 0, 0, 0], ["H", "4i", 0.215, 0, 0.2584], ["H", "4i", 0.4899, 0, 0.4214], ["H", "8j", 0.0246, 0.2262, 0.8119]]}}, "values": {"formation_energy_eV_per_atom": -0.305, "energy_above_hull_meV_per_atom": 51, "cohesive_energy_eV_per_atom": 2.72, "band_gap_eV": 4.85, "gap_is_direct": false, "least_direct_gap_eV": 5.0, "density_g_per_cm3": 3.77, "volume_Å3_per_atom": 9.98, "magnetic_order": "none", "formation_energy_with_spin_orbit_eV_per_atom": -0.307, "band_gap_with_spin_orbit_eV": 4.66, "least_direct_gap_with_spin_orbit_eV": 4.87, "dimensions_of_bonding": 3, "is_polar": false, "nearest_neighbours_Å": {"H–H": 0.74, "Pt–H": 1.63, "Na–H": 2.42}, "neighbours": {"Na": "9 H at 2.42 to 2.85 Å", "Pt": "6 H at 1.63 Å [PtH₆ octahedron]", "H1": "1 Pt at 1.63 Å and 3 Na (1 at 2.42 and 2 at 2.64 Å)", "H2": "1 H at 0.74 Å", "H3": "1 Pt at 1.63 Å and 3 Na (1 at 2.48, 1 at 2.54 and 1 at 2.85 Å)"}, "shortest_distances_of_other_pairs_Å": {"Na–Pt": 3.23, "Na–Na": 3.76}, "lowest_mixture_of_other_formulas": [{"formula": "Na2PtH6", "space_group": "Fm-3m", "share_of_atoms": 0.818, "formation_energy_eV_per_atom": -0.436, "structure_is_from": "the Materials Project"}, {"formula": "H2", "share_of_atoms": 0.182}], "energy_above_that_mixture_meV_per_atom": 51}, "notes_on_the_results": {"notes": ["DFT reaches this structure both by itself and after a learned potential has taken the relaxation's first steps. No distortion of lower symmetry was looked for, except any that an order of spins or orbitals brings, so the crystal may be unstable against one.", "Through its 9 H, Na shares faces with 1 Na and 2 Pt, edges with 4 Na and 1 Pt, and corners with 6 Na and 1 Pt. Through its 6 H, Pt shares faces with 4 Na, edges with 2 Na, and corners with 2 Na.", "No moments survive from a start with parallel spins.", "The band gap is indirect, from the zone-boundary point k = (0, 0, 0.5) to the zone-boundary point k = (0.5, 0.5, 0). The least direct gap lies at the zone-boundary point k = (0.5, 0.5, 0). Here k is in the reciprocal axes of the conventional cell."]}, "run_times": {"relaxation_and_ground_state": ["The learned potential PET-MAD, first guess at the structure, which DFT may not use (11 atoms): 19 s on 4 vCPUs (AMD EPYC).", "r²SCAN single point, 3 runs (11 atoms): from 7 s (48 k-points) to 12 s (108 k-points, spin-polarised) on 4 vCPUs (Intel Xeon), summing to 30 s.", "r²SCAN relaxation, 3 runs (11 atoms): from 8 s (60 k-points, 6 steps) to 15 s (48 k-points, 8 steps) on 4 vCPUs (Intel Xeon), summing to 33 s.", "r²SCAN relaxation (11 atoms, 7×7×7 k-mesh, 2 steps): 7 s on 16 vCPUs (Intel Xeon).", "r²SCAN single point with band energies, 4 runs (11 atoms, 100 k-points): from 5 s (bands at 6 k-points) to 14 s (bands at 152 k-points) on 4 vCPUs (Intel Xeon), summing to 34 s.", "r²SCAN+SOC single point with band energies (11 atoms, 48 k-points, bands at 11 k-points): 14 s on 4 vCPUs (Intel Xeon).", "r²SCAN+SOC single point with band energies (11 atoms, 48 k-points, with a search for the band edges over many further k-points): 8 s on 16 vCPUs (Intel Xeon).", "Together these used 13 vCPU-minutes."]}}